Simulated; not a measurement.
{"formula": "La3RhZn", "space_group": "C2/m", "property": "orbital make-up of the electronic states", "method": {"name": "r²SCAN, with Löwdin's projections of the states", "program": "our DFT code", "known_error": "In our tests on 61 crystals, our DFT code and VASP agreed within 0.05 eV on a centre and 1 point on a share nine times in ten, but another choice of orbitals often changes a share by 10 to 60% of itself, and typically moves a centre by 0.1 eV, or by 0.3 for an early metal's d and 0.7 for a metal's p."}, "notes": ["Our DFT code projects the states on free atoms' orbitals, made orthogonal by Löwdin's method, and our own script averages over energy, so counts and shares are approximate.", "A shell's centre is the mean energy of the middle 80% of its filled states, over all its element's atoms, and its marks are the means around their 10% and 90% points. Its count includes its share of the bonds, so a formally empty shell has one too.", "In our tests against measurement (in arXiv:1505.05245 and arXiv:2007.11150), r²SCAN put the d states of Zn and Cd 1.6 to 3.2 eV too high.", "Energies are from the Fermi level, and states are counted down to −12 eV, or −17 for La 5d and Zn 3d. A shell may have gaps between its marks, so its centre is a mean and needn't be a level. Weight in a distant band can pull a mark far out, and the centre too.", "Densities of states are of both spins, and are converged to about 5%, except beside narrow peaks and in dips. Those at the Fermi level are averaged over about 0.1 eV, so beside a steep edge they take in its tail.", "The rest of the states lies in shells that aren't named, such as most elements' outer s, or in no orbital, as between the atoms. Most metals' empty p shells aren't projected on, so their neighbours' counts and shares take in part of that weight.", "The d shell of La is wide enough to take in part of the neighbours' states, so its weight in the filled states and at the Fermi level can be too high.", "The f shell of La is empty in the free atom, so its count is mixed in from other states, and its weight in the filled states and at the Fermi level depends much on the projection."], "structure": {"cell": {"a": 11.803, "b": 5.505, "c": 9.381, "beta": 112.64}, "sites": [["La", "4i", 0.1213, 0, 0.4152], ["La", "4i", 0.341, 0, 0.8512], ["La", "4i", 0.3768, 0, 0.2219], ["Rh", "4i", 0.392, 0, 0.5528], ["Zn", "4i", 0.0878, 0, 0.9546]], "relaxed_in": "r²SCAN", "starting_structure": "a calculated one from the Alexandria database"}, "values": {"filled_shells": {"La 5d": {"electrons_per_atom": 2.3, "centre_eV": -1.57, "lower_mark_eV": -3.6, "upper_mark_eV": -0.3}, "La 4f": {"electrons_per_atom": 0.2, "centre_eV": -1.52, "lower_mark_eV": -3.2, "upper_mark_eV": -0.2}, "Rh 4d": {"electrons_per_atom": 8.3, "centre_eV": -2.77, "lower_mark_eV": -3.4, "upper_mark_eV": -1.8}, "Zn 3d": {"electrons_per_atom": 9.9, "centre_eV": -7.02, "lower_mark_eV": -7.3, "upper_mark_eV": -6.8}}, "states_at_the_fermi_level_per_eV_per_atom": 0.71, "mean_states_per_eV_per_atom_in_ranges_from_the_fermi_level": {"−1.5 to 0 eV": 0.83, "−0.3 to 0 eV": 0.8, "0 to 0.3 eV": 0.76, "0 to 1.5 eV": 1.05}, "shares_at_the_fermi_level_percent": {"La 5d": 67, "La 4f": 8, "Rh 4d": 6, "the rest": 19}, "states_at_the_fermi_level_per_eV_per_atom_of_its_element": {"La 5d": 0.8, "La 4f": 0.097, "Rh 4d": 0.2, "Zn 3d": 0.012}}, "ground_state": {"method": "r²SCAN", "program": "our DFT code", "energy_above_hull_meV_per_atom": 49, "magnetic_order": "none"}, "notes_on_the_results": {"notes": ["Within 1.5 eV of the Fermi level the density of states, per eV and atom and averaged over about 0.1 eV, is highest (1.53) at the upper end of that range. Within 1.5 eV of the Fermi level it is lowest (0.64) at −1.45 eV."]}, "run_times": {"this_property": ["Our DFT code, r²SCAN single point with density of states (10 atoms, 7×7×7 k-mesh, 14×14×14 k-mesh for the density of states): 3.4 min on 16 vCPUs (Intel Xeon)."]}}